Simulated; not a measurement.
{"formula": "C30H36S4", "space_group": "P-1", "property": "orbital make-up of the electronic states", "method": {"name": "r²SCAN+rVV10, with Löwdin's projections of the states", "program": "our DFT code", "known_error": "In our tests on 61 crystals, our DFT code and VASP agreed within 0.05 eV on a centre and 1 point on a share nine times in ten, but another choice of orbitals often changes a share by 10 to 60% of itself, and typically moves a centre by 0.1 eV, or by 0.3 for an early metal's d and 0.7 for a metal's p."}, "notes": ["Our DFT code projects the states on free atoms' orbitals, made orthogonal by Löwdin's method, and our own script averages over energy, so counts and shares are approximate.", "A shell's centre is the mean energy of the middle 80% of its filled states, over all its element's atoms, and its marks are the means around their 10% and 90% points. Its count includes its share of the bonds, so a formally empty shell has one too.", "Energies are from the valence-band top, and states are counted down to −12 eV, or −17 for C 2p and S 3p. A shell may have gaps between its marks, so its centre is a mean and needn't be a level. Weight in a distant band can pull a mark far out, and the centre too.", "The shares of the highest filled and the lowest empty state are means over any states that are degenerate with them. Those within 0.3 eV can differ, since a flatter band nearby can outweigh that state.", "The rest of the states lies in shells that aren't named, such as most elements' outer s, or in no orbital, as between the atoms."], "caution": "The crystal's structure or ground state is in some doubt; see the notes after the results.", "values": {"filled_shells": {"C 2p": {"electrons_per_atom": 3.2, "centre_eV": -5.88, "lower_mark_eV": null, "upper_mark_eV": -2.3}, "H 1s": {"electrons_per_atom": 0.7, "centre_eV": -5.87, "lower_mark_eV": -10.2, "upper_mark_eV": -3.2}, "S 3p": {"electrons_per_atom": 3.9, "centre_eV": -4.4, "lower_mark_eV": -9.2, "upper_mark_eV": -1.6}}, "shares_within_0.3_eV_of_the_valence_band_top_percent": {"C 2p": 95, "H 1s": 2, "S 3p": 1, "the rest": 2}, "shares_within_0.3_eV_of_the_conduction_band_bottom_percent": {"C 2p": 80, "S 3p": 14, "H 1s": 2, "the rest": 4}, "shares_of_the_highest_filled_state_percent": {"C 2p": 96, "H 1s": 2, "S 3p": 1, "the rest": 2}, "shares_of_the_lowest_empty_state_percent": {"C 2p": 79, "S 3p": 15, "H 1s": 2, "the rest": 4}}, "structure": {"cell": {"a": 8.942, "b": 8.96, "c": 9.298, "alpha": 81.76, "beta": 72.51, "gamma": 64.97}, "sites": [["C", "2i", 0.0045, 0.0223, 0.261], ["C", "2i", 0.0186, 0.1258, 0.7663], ["C", "2i", 0.0331, 0.7083, 0.7151], ["C", "2i", 0.0937, 0.8135, 0.7561], ["C", "2i", 0.1133, 0.21, 0.334], ["C", "2i", 0.1594, 0.0859, 0.8434], ["C", "2i", 0.176, 0.4549, 0.3421], ["C", "2i", 0.1906, 0.2365, 0.8587], ["C", "2i", 0.2116, 0.2842, 0.3726], ["C", "2i", 0.2857, 0.5038, 0.3767], ["C", "2i", 0.3389, 0.1916, 0.9274], ["C", "2i", 0.3522, 0.2056, 0.4335], ["C", "2i", 0.3849, 0.3343, 0.938], ["C", "2i", 0.4234, 0.0384, 0.4835], ["C", "2i", 0.4678, 0.7213, 0.9894], ["H", "2i", 0.0476, 0.1889, 0.6579], ["H", "2i", 0.0951, 0.5754, 0.7219], ["H", "2i", 0.1027, 0.7858, 0.1658], ["H", "2i", 0.074, 0.3289, 0.9281], ["H", "2i", 0.0733, 0.537, 0.294], ["H", "2i", 0.1267, 0.0311, 0.9551], ["H", "2i", 0.2063, 0.7695, 0.7977], ["H", "2i", 0.2191, 0.2931, 0.7467], ["H", "2i", 0.2789, -0.0067, 0.7789], ["H", "2i", 0.2864, 0.6252, 0.3649], ["H", "2i", 0.2722, 0.4337, 1.0034], ["H", "2i", 0.3089, 0.1377, 0.0403], ["H", "2i", 0.3442, 0.9697, 0.4994], ["H", "2i", 0.3584, 0.8258, 0.0497], ["H", "2i", 0.4192, 0.3862, 0.8246], ["H", "2i", 0.4523, 0.0942, 0.8604], ["H", "2i", 0.4251, 0.624, 0.9885], ["H", "2i", 0.4945, 0.2376, 0.1271], ["S", "2i", 0.173, 0.999, 0.328], ["S", "2i", 0.4362, 0.3444, 0.4483]], "relaxed_in": "r²SCAN+rVV10", "starting_structure": "a measured one from the Crystallography Open Database"}, "ground_state": {"method": "r²SCAN+rVV10", "program": "our DFT code", "energy_above_hull_meV_per_atom": 114, "magnetic_order": "none"}, "notes_on_the_results": {"notes": ["Part of C 2p lies far down, among the s bands, which pull its lower mark down to −11.8 eV, so that isn't given as a value.", "The remaining notes are on the crystal's structure and ground state.", "Its volume ends 6% smaller than in the measured structure from which it began. The calculation leaves out thermal and zero-point expansion.", "In our tests on crystals of molecules, so narrow a gap in r²SCAN+rVV10 was typically 25 to 40% narrower than HSE06's, which may itself be too narrow."]}, "run_times": {"this_property": ["Our DFT code, r²SCAN+rVV10 single point with density of states (70 atoms, 36 k-points, 7×7×7 k-mesh for the density of states): 2.6 min on 16 vCPUs (AMD EPYC)."]}}